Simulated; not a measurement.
{"formula": "BaAuSF", "space_group": "Cmme", "property": "point defect", "of": {"defect": "interstitial H"}, "method": {"name": "HSE06 supercell at one k-point, with the atoms held where r²SCAN left them after a search in PBEsol, and corrected for its size", "program": "VASP 6.6.1, with our DFT code for the band gap and the permittivities, and pydefect 0.10.1 for the correction", "known_error": "Hydrogen's levels were 0.09 eV from measured ones on average in eight semiconductors."}, "notes": ["Charges from +1 to −1 were calculated, in a supercell of 48 atoms whose images lie 9.9 Å apart. There, at one mean-value k-point, away from Γ, VASP relaxed eleven defect structures with PBEsol, and then, with r²SCAN, the best at each charge that the defect held. A relaxation stops, often at its first step in the second functional, once it is predicted to gain under 4 meV more in the first or 8 meV in the second, and that gain is counted. One that runs out of steps may have up to 50 meV left. The size correction (after Kumagai and Oba) uses a static permittivity of 10.0 to 11.9 by axis.", "Only its likeliest places were calculated, so a lower one may have been missed. Only the nearest neighbours are listed, so longer bonds may be left out.", "The remaining notes are on the crystal's structure and ground state.", "In our tests on compounds of Rh, Ir, Pd, Pt or Au with oxygen or a halogen, the gap in r²SCAN was typically 30 to 50% narrower than HSE06's, which may itself be too wide.", "With spin–orbit coupling a gap in r²SCAN is usually too narrow, so it needn't be nearer the real one than the gap without."], "values": {"host_band_gap_eV": 2.36, "stable_charges": [1, -1], "further_charges_may_be_stable": true, "transition_levels": [{"charges": "+1/-1", "above_valence_band_eV": 1.35, "below_conduction_band_eV": 1.0}]}, "structure": {"cell": {"a": 6.247, "b": 6.217, "c": 9.185}, "sites": [["Ba", "4g", 0, 0.25, 0.3389], ["Au", "4e", 0.25, 0.25, 0], ["S", "4g", 0, 0.25, 0.8078], ["F", "4b", 0.25, 0, 0.5]], "relaxed_in": "r²SCAN", "starting_structure": "a guess, made by putting other elements into another crystal's structure, and relaxing or resizing it with learned potentials"}, "ground_state": {"method": "r²SCAN", "program": "our DFT code", "energy_above_hull_meV_per_atom": 0, "magnetic_order": "none"}, "notes_on_the_results": {"notes": ["VASP then ran HSE06 on three of the defect's structures and on the perfect cell, with the atoms held. Those are the states that were stable in r²SCAN or might become so, and the hybrid hasn't tested any other charge. The valence-band top is the perfect cell's highest level, moved by r²SCAN's step from its k-point to the true top, and the gap of 2.4 eV is HSE06's by our DFT code. These values leave out spin–orbit coupling, which narrows the ground state's gap by 0.19 eV.", "As the Fermi level rises through the gap, the defect's charge goes from +1 to −1. (+1/−1) lies 1.35 eV above the valence-band top and 1.00 eV below the conduction-band bottom. It takes more than one electron at once, but there the charge 0 lies 0.03 eV higher, so near that a negative U isn't shown.", "Counting from the valence-band top, the study from r²SCAN's energies, in the same gap, has (+1/0) at 1.36 eV; (0/−1) at 1.40 eV.", "At a charge of +1, it has 2 Au at 1.70 Å. At a charge of −1, it has 2 Au at 1.84 Å and 1 Ba at 2.33 Å."]}, "run_times": {"this_property": ["Our DFT code, HSE06 single point with band energies (8 atoms, 75 k-points, bands at 2 k-points): 29 s on 16 vCPUs (AMD EPYC).", "Our DFT code, r²SCAN single point with band energies (8 atoms, 128 k-points, bands at 4 k-points): 15 s on 4 vCPUs (Intel Xeon).", "Our DFT code, r²SCAN DFPT Γ-point phonons, permittivity and Born charges with their ground state (8 atoms, 72 k-points, further k-points of its own for the field's response): 55 s on 16 vCPUs (AMD EPYC).", "pydefect, finite-size charge corrections, 13 runs: 2 s each on 4 vCPUs, summing to 26 s.", "Its runs, timed or not, include those on the perfect crystal, and the semilocal search for the defect's structures."]}}